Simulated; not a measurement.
{"material": "amorphous Ga₀.₉Zr₀.₁O₁.₅₅ on 4H-SiC", "family": "amorphous insulators on GaN and silicon carbide", "design": {"channel": "4H-SiC", "host": "Ga", "guest": "Zr", "share": 0.1, "nitrogen": 0}, "what": "one periodic stack of amorphous Ga₀.₉Zr₀.₁O₁.₅₅ and 4H-SiC(0001), with two interfaces", "formula": "Ga40Zr4C120H24O80Si120", "method": "Quenched from the melt with the learned potential PET-MAD, and partly relaxed in r²SCAN with the channel's inner planes held. The barriers use this stack's line-up, HSE06 edges for the channel, and dielectric-dependent PBE0 edges for the vibrating glass. The channel is two mirrored halves, whose backs are capped with hydrogen and face each other across a gap.", "check_against_measurements": {"summary": "Barriers for holes were compared with 18 photoemission values from three groups, mostly of simple oxides on GaN. A change of insulator within one group's values was 0.63 eV off, against 1.03 eV for predicting no change, but among the metal oxides alone it was hardly better than predicting no change. Barriers for electrons failed the same check (1.6 eV off, no better than no change), and oxynitrides, the interface's own dipole and the other properties are unchecked.", "properties": {"barrier for holes": {"bar": "missed, with an error in a change of 0.63 eV, where 0.5 was allowed and predicting no change gives 1.03", "least_change_taken_as_resolved": "0.65 eV"}}, "failed": {"barrier for electrons": "an error in a change of 1.63 eV, against a bar of 0.50 and 1.60 for predicting no change"}}, "known_limit": "Against 12 measured cases on GaN and SiC, ten of this method's conduction edges were within about 0.8 eV, as often high as low. MgO's was about 3 eV too low, and that of an oxide of Al and Ti 1.5 eV too high. So a change in the barrier for electrons between insulators was no better than predicting none.", "caveats": ["By our own rule, a cell is partly crystallised if its cations' strongest Bragg peak is over half a perfect crystal's. Glassy ones have 0.15 to 0.4 of it, and some lie between.", "The hybrid's gaps of these glasses can miss those of real films by about 2 eV either way. Silica's is 9.9 eV against a measured 8.9 (Afanas'ev and Stesmans, 2000), and MgO's barriers on GaN are 2.3 eV for holes and 0.1 for electrons, against a measured 1.2 and 2.8 (Supardan and colleagues, 2019)."], "quench_ps": 14.4, "partly_crystallised": false, "strongest_bragg_peak_of_the_cations": 0.33, "barriers_ev": {"electrons": -0.753, "holes": 2.54}, "r2scan_gap_at_one_k_point_ev": 1.839, "largest_force_left_ev_angstrom": 0.248, "structure_from_learned_potential": {"lattice_angstrom": [[9.228, 5.328, 0.0], [-9.228, 5.328, 0.0], [0.0, 0.0, 45.414]], "sites_fractional": [["Si", 0.0009, 0.5038, 0.6033], ["Si", 0.1703, 0.8394, 0.6046], ["Si", 0.0021, 0.003, 0.605], ["Si", 0.166, 0.3338, 0.6038], ["Si", 0.3341, 0.668, 0.6032], ["Si", 0.3359, 0.1701, 0.6038], ["Si", 0.4999, 0.5019, 0.604], ["Si", 0.6654, 0.8321, 0.6024], ["Si", 0.5012, 0.0011, 0.6035], ["Si", 0.6731, 0.3372, 0.6045], ["Si", 0.8349, 0.6708, 0.6024], ["Si", 0.8325, 0.1648, 0.6037], ["C", 0.1687, 0.6709, 0.5904], ["C", 0.336, 0.0033, 0.59], ["C", 0.1679, 0.169, 0.5899], ["C", 0.3327, 0.5007, 0.5898], ["C", 0.4991, 0.8337, 0.5891], ["C", 0.5036, 0.3366, 0.5907], ["C", 0.6649, 0.6663, 0.5892], ["C", 0.8343, 0.9996, 0.59], ["C", 0.6677, 0.167, 0.59], ["C", 0.8361, 0.5034, 0.5892], ["C", 0.0045, 0.8384, 0.59], ["C", 0.9992, 0.3338, 0.5903], ["Si", 0.1669, 0.6677, 0.5483], ["Si", 0.3337, 0.0006, 0.5483], ["Si", 0.1666, 0.1669, 0.5484], ["Si", 0.3331, 0.4999, 0.5481], ["Si", 0.4996, 0.8333, 0.5478], ["Si", 0.5007, 0.334, 0.5486], ["Si", 0.6659, 0.6662, 0.5479], ["Si", 0.8338, 0.9999, 0.5483], ["Si", 0.6667, 0.1666, 0.5483], ["Si", 0.8337, 0.5003, 0.548], ["Si", 0.0013, 0.8347, 0.5484], ["Si", 0.9995, 0.333, 0.5483], ["C", 0.1667, 0.5, 0.5343], ["C", 0.3333, 0.8333, 0.5343], ["C", 0.1667, 1.0, 0.5343], ["C", 0.3333, 0.3333, 0.5343], ["C", 0.5, 0.6667, 0.5343], ["C", 0.5, 0.1667, 0.5343], ["C", 0.6667, 0.5, 0.5343], ["C", 0.8333, 0.8333, 0.5343], ["C", 0.6667, 1.0, 0.5343], ["C", 0.8333, 0.3333, 0.5343], ["C", 0.0, 0.6667, 0.5343], ["C", 0.0, 0.1667, 0.5343], ["Si", 0.1667, 0.5, 0.4925], ["Si", 0.3333, 0.8333, 0.4925], ["Si", 0.1667, 1.0, 0.4925], ["Si", 0.3333, 0.3333, 0.4925], ["Si", 0.5, 0.6667, 0.4925], ["Si", 0.5, 0.1667, 0.4925], ["Si", 0.6667, 0.5, 0.4925], ["Si", 0.8333, 0.8333, 0.4925], ["Si", 0.6667, 1.0, 0.4925], ["Si", 0.8333, 0.3333, 0.4925], ["Si", 0.0, 0.6667, 0.4925], ["Si", 0.0, 0.1667, 0.4925], ["C", 0.1667, 0.6667, 0.4787], ["C", 0.3333, 0.0, 0.4787], ["C", 0.1667, 0.1667, 0.4787], ["C", 0.3333, 0.5, 0.4787], ["C", 0.5, 0.8333, 0.4787], ["C", 0.5, 0.3333, 0.4787], ["C", 0.6667, 0.6667, 0.4787], ["C", 0.8333, 0.0, 0.4787], ["C", 0.6667, 0.1667, 0.4787], ["C", 0.8333, 0.5, 0.4787], ["C", 0.0, 0.8333, 0.4787], ["C", 0.0, 0.3333, 0.4787], ["Si", 0.1667, 0.6667, 0.4371], ["Si", 0.3333, 0.0, 0.4371], ["Si", 0.1667, 0.1667, 0.4371], ["Si", 0.3333, 0.5, 0.4371], ["Si", 0.5, 0.8333, 0.4371], ["Si", 0.5, 0.3333, 0.4371], ["Si", 0.6667, 0.6667, 0.4371], ["Si", 0.8333, 0.0, 0.4371], ["Si", 0.6667, 0.1667, 0.4371], ["Si", 0.8333, 0.5, 0.4371], ["Si", 0.0, 0.8333, 0.4371], ["Si", 0.0, 0.3333, 0.4371], ["C", 1.0, 0.5, 0.4234], ["C", 0.1667, 0.8333, 0.4234], ["C", 0.0, 0.0, 0.4234], ["C", 0.1667, 0.3333, 0.4234], ["C", 0.3333, 0.6667, 0.4234], ["C", 0.3333, 0.1667, 0.4234], ["C", 0.5, 0.5, 0.4234], ["C", 0.6667, 0.8333, 0.4234], ["C", 0.5, 1.0, 0.4234], ["C", 0.6667, 0.3333, 0.4234], ["C", 0.8333, 0.6667, 0.4234], ["C", 0.8333, 0.1667, 0.4234], ["Si", 1.0, 0.5, 0.3817], ["Si", 0.1667, 0.8333, 0.3817], ["Si", 0.0, 0.0, 0.3817], ["Si", 0.1667, 0.3333, 0.3817], ["Si", 0.3333, 0.6667, 0.3817], ["Si", 0.3333, 0.1667, 0.3817], ["Si", 0.5, 0.5, 0.3817], ["Si", 0.6667, 0.8333, 0.3817], ["Si", 0.5, 1.0, 0.3817], ["Si", 0.6667, 0.3333, 0.3817], ["Si", 0.8333, 0.6667, 0.3817], ["Si", 0.8333, 0.1667, 0.3817], ["C", 0.1667, 0.6667, 0.3678], ["C", 0.3333, 0.0, 0.3678], ["C", 0.1667, 0.1667, 0.3678], ["C", 0.3333, 0.5, 0.3678], ["C", 0.5, 0.8333, 0.3678], ["C", 0.5, 0.3333, 0.3678], ["C", 0.6667, 0.6667, 0.3678], ["C", 0.8333, 0.0, 0.3678], ["C", 0.6667, 0.1667, 0.3678], ["C", 0.8333, 0.5, 0.3678], ["C", 0.0, 0.8333, 0.3678], ["C", 0.0, 0.3333, 0.3678], ["H", 0.1667, 0.6667, 0.3442], ["H", 0.3333, 0.0, 0.3442], ["H", 0.1667, 0.1667, 0.3442], ["H", 0.3333, 0.5, 0.3442], ["H", 0.5, 0.8333, 0.3442], ["H", 0.5, 0.3333, 0.3442], ["H", 0.6667, 0.6667, 0.3442], ["H", 0.8333, 0.0, 0.3442], ["H", 0.6667, 0.1667, 0.3442], ["H", 0.8333, 0.5, 0.3442], ["H", 0.0, 0.8333, 0.3442], ["H", 0.0, 0.3333, 0.3442], ["Si", 0.9976, 0.4999, 0.9996], ["Si", 0.1623, 0.8311, 0.9996], ["Si", 0.9958, 0.0008, 0.0003], ["Si", 0.1623, 0.3336, 0.9982], ["Si", 0.3302, 0.6685, 0.9993], ["Si", 0.3255, 0.161, 0.9991], ["Si", 0.4964, 0.4991, 0.9997], ["Si", 0.6635, 0.8339, 0.9994], ["Si", 0.4975, 0.9992, 0.0001], ["Si", 0.6618, 0.328, 0.0008], ["Si", 0.8333, 0.6688, 0.001], ["Si", 0.8316, 0.1689, 0.9978], ["C", 0.1627, 0.6655, 0.0135], ["C", 0.3299, 0.9971, 0.0136], ["C", 0.1635, 0.1682, 0.0135], ["C", 0.3308, 0.5004, 0.0125], ["C", 0.4966, 0.8329, 0.014], ["C", 0.4953, 0.331, 0.0132], ["C", 0.6638, 0.6661, 0.0136], ["C", 0.8295, 0.002, 0.0133], ["C", 0.6645, 0.1645, 0.0135], ["C", 0.8301, 0.498, 0.0137], ["C", 0.9989, 0.8345, 0.0141], ["C", 0.9966, 0.3334, 0.0132], ["Si", 0.166, 0.6665, 0.0552], ["Si", 0.3326, 0.9993, 0.0552], ["Si", 0.1662, 0.1673, 0.055], ["Si", 0.3329, 0.5, 0.0548], ["Si", 0.4994, 0.8332, 0.0553], ["Si", 0.499, 0.3329, 0.0551], ["Si", 0.666, 0.6666, 0.0552], ["Si", 0.8326, 0.0008, 0.0549], ["Si", 0.6667, 0.1661, 0.0552], ["Si", 0.8329, 0.4994, 0.0553], ["Si", 0.0001, 0.8337, 0.0554], ["Si", 0.9993, 0.333, 0.0549], ["C", 0.1667, 0.5, 0.0692], ["C", 0.3333, 0.8333, 0.0692], ["C", 0.1667, 1.0, 0.0692], ["C", 0.3333, 0.3333, 0.0692], ["C", 0.5, 0.6667, 0.0692], ["C", 0.5, 0.1667, 0.0692], ["C", 0.6667, 0.5, 0.0692], ["C", 0.8333, 0.8333, 0.0692], ["C", 0.6667, 1.0, 0.0692], ["C", 0.8333, 0.3333, 0.0692], ["C", 0.0, 0.6667, 0.0692], ["C", 0.0, 0.1667, 0.0692], ["Si", 0.1667, 0.5, 0.1109], ["Si", 0.3333, 0.8333, 0.1109], ["Si", 0.1667, 1.0, 0.1109], ["Si", 0.3333, 0.3333, 0.1109], ["Si", 0.5, 0.6667, 0.1109], ["Si", 0.5, 0.1667, 0.1109], ["Si", 0.6667, 0.5, 0.1109], ["Si", 0.8333, 0.8333, 0.1109], ["Si", 0.6667, 1.0, 0.1109], ["Si", 0.8333, 0.3333, 0.1109], ["Si", 0.0, 0.6667, 0.1109], ["Si", 0.0, 0.1667, 0.1109], ["C", 0.1667, 0.6667, 0.1248], ["C", 0.3333, 0.0, 0.1248], ["C", 0.1667, 0.1667, 0.1248], ["C", 0.3333, 0.5, 0.1248], ["C", 0.5, 0.8333, 0.1248], ["C", 0.5, 0.3333, 0.1248], ["C", 0.6667, 0.6667, 0.1248], ["C", 0.8333, 0.0, 0.1248], ["C", 0.6667, 0.1667, 0.1248], ["C", 0.8333, 0.5, 0.1248], ["C", 0.0, 0.8333, 0.1248], ["C", 0.0, 0.3333, 0.1248], ["Si", 0.1667, 0.6667, 0.1663], ["Si", 0.3333, 0.0, 0.1663], ["Si", 0.1667, 0.1667, 0.1663], ["Si", 0.3333, 0.5, 0.1663], ["Si", 0.5, 0.8333, 0.1663], ["Si", 0.5, 0.3333, 0.1663], ["Si", 0.6667, 0.6667, 0.1663], ["Si", 0.8333, 0.0, 0.1663], ["Si", 0.6667, 0.1667, 0.1663], ["Si", 0.8333, 0.5, 0.1663], ["Si", 0.0, 0.8333, 0.1663], ["Si", 0.0, 0.3333, 0.1663], ["C", 1.0, 0.5, 0.1801], ["C", 0.1667, 0.8333, 0.1801], ["C", 0.0, 0.0, 0.1801], ["C", 0.1667, 0.3333, 0.1801], ["C", 0.3333, 0.6667, 0.1801], ["C", 0.3333, 0.1667, 0.1801], ["C", 0.5, 0.5, 0.1801], ["C", 0.6667, 0.8333, 0.1801], ["C", 0.5, 1.0, 0.1801], ["C", 0.6667, 0.3333, 0.1801], ["C", 0.8333, 0.6667, 0.1801], ["C", 0.8333, 0.1667, 0.1801], ["Si", 1.0, 0.5, 0.2218], ["Si", 0.1667, 0.8333, 0.2218], ["Si", 0.0, 0.0, 0.2218], ["Si", 0.1667, 0.3333, 0.2218], ["Si", 0.3333, 0.6667, 0.2218], ["Si", 0.3333, 0.1667, 0.2218], ["Si", 0.5, 0.5, 0.2218], ["Si", 0.6667, 0.8333, 0.2218], ["Si", 0.5, 1.0, 0.2218], ["Si", 0.6667, 0.3333, 0.2218], ["Si", 0.8333, 0.6667, 0.2218], ["Si", 0.8333, 0.1667, 0.2218], ["C", 0.1667, 0.6667, 0.2357], ["C", 0.3333, 0.0, 0.2357], ["C", 0.1667, 0.1667, 0.2357], ["C", 0.3333, 0.5, 0.2357], ["C", 0.5, 0.8333, 0.2357], ["C", 0.5, 0.3333, 0.2357], ["C", 0.6667, 0.6667, 0.2357], ["C", 0.8333, 0.0, 0.2357], ["C", 0.6667, 0.1667, 0.2357], ["C", 0.8333, 0.5, 0.2357], ["C", 0.0, 0.8333, 0.2357], ["C", 0.0, 0.3333, 0.2357], ["H", 0.1667, 0.6667, 0.2592], ["H", 0.3333, 0.0, 0.2592], ["H", 0.1667, 0.1667, 0.2592], ["H", 0.3333, 0.5, 0.2592], ["H", 0.5, 0.8333, 0.2592], ["H", 0.5, 0.3333, 0.2592], ["H", 0.6667, 0.6667, 0.2592], ["H", 0.8333, 0.0, 0.2592], ["H", 0.6667, 0.1667, 0.2592], ["H", 0.8333, 0.5, 0.2592], ["H", 0.0, 0.8333, 0.2592], ["H", 0.0, 0.3333, 0.2592], ["Ga", 0.1641, 0.6678, 0.7287], ["O", 0.8074, 0.5332, 0.6873], ["O", 0.8974, 0.714, 0.7942], ["O", 0.3409, 0.3356, 0.9031], ["O", 0.0283, 0.5464, 0.7964], ["Ga", 0.1641, 0.276, 0.8856], ["O", 0.759, 0.2971, 0.9104], ["Ga", 0.7911, 0.7961, 0.779], ["O", 0.5996, 0.0368, 0.7343], ["O", 0.8016, 0.0251, 0.6914], ["Ga", 0.6635, 0.9878, 0.6603], ["Ga", 0.0191, 0.1095, 0.758], ["O", 0.3886, 0.1254, 0.7553], ["O", 0.9418, 0.6432, 0.909], ["Zr", 0.7598, 0.4473, 0.887], ["O", 0.1209, 0.9854, 0.9124], ["Ga", 0.8449, 0.3948, 0.6664], ["O", 0.3322, 0.666, 0.6405], ["O", 0.7769, 0.7442, 0.7394], ["O", 0.1656, 0.3375, 0.6404], ["O", 0.1811, 0.1634, 0.6829], ["O", 0.153, 0.3395, 0.9626], ["O", 0.9953, 0.8498, 0.6906], ["O", 0.4925, 0.6827, 0.9133], ["O", 0.4365, 0.474, 0.8373], ["O", 0.4532, 0.3541, 0.6976], ["O", 0.3286, 0.9868, 0.6905], ["Ga", 0.968, 0.798, 0.7298], ["Ga", 0.6202, 0.1415, 0.9328], ["Ga", 0.0866, 0.5063, 0.8689], ["Zr", 0.6671, 0.8616, 0.7234], ["O", 0.0033, 0.5021, 0.9625], ["O", 0.4851, 0.5029, 0.6407], ["Ga", 0.6547, 0.8443, 0.8948], ["O", 0.1893, 0.8576, 0.6412], ["O", 0.5083, 0.8398, 0.6847], ["Ga", 0.2239, 0.977, 0.7747], ["O", 0.8346, 0.6622, 0.9651], ["O", 0.7058, 0.2576, 0.6938], ["Ga", 0.4389, 0.6108, 0.774], ["O", 0.8336, 0.1876, 0.9611], ["Ga", 0.7298, 0.2334, 0.7336], ["O", 0.6548, 0.3672, 0.7413], ["Ga", 0.3403, 0.8462, 0.6674], ["O", 0.0102, 0.2002, 0.9113], ["Ga", 0.4614, 0.5039, 0.9224], ["O", 0.412, 0.274, 0.8052], ["O", 0.4421, 0.1198, 0.9156], ["Ga", 0.3466, 0.3268, 0.6643], ["Ga", 0.1826, 0.979, 0.8366], ["O", 0.2924, 0.5774, 0.7998], ["Ga", 0.0645, 0.4176, 0.774], ["O", 0.3293, 0.681, 0.9633], ["Ga", 0.501, 0.3221, 0.7674], ["Zr", 0.9999, 0.1715, 0.6755], ["O", 0.0813, 0.2329, 0.7259], ["Ga", 0.9009, 0.6589, 0.8324], ["O", 0.1963, 0.6778, 0.6886], ["O", 0.3957, 0.4288, 0.7571], ["O", 0.5015, 0.9998, 0.9632], ["O", 0.2257, 0.8678, 0.8075], ["Ga", 0.3936, 0.1938, 0.8833], ["O", 0.6077, 0.8211, 0.8564], ["O", 0.8269, 0.1498, 0.6403], ["O", 0.6589, 0.3234, 0.9641], ["Ga", 0.8188, 0.7041, 0.6749], ["Ga", 0.9733, 0.817, 0.8949], ["O", 0.2648, 0.8457, 0.7473], ["Ga", 0.4939, 0.8186, 0.9439], ["O", 0.3106, 0.1414, 0.964], ["O", 0.0098, 0.0143, 0.6411], ["O", 0.1522, 0.069, 0.805], ["O", 0.6505, 0.8267, 0.6384], ["O", 0.841, 0.8807, 0.9036], ["Ga", 0.98, 0.0311, 0.9283], ["O", 0.4912, 0.7335, 0.7435], ["O", 0.8351, 0.6827, 0.6369], ["Ga", 0.6873, 0.4991, 0.9508], ["O", 0.3361, 0.0109, 0.8615], ["Ga", 0.004, 0.3367, 0.9403], ["O", 0.2221, 0.1736, 0.8586], ["O", 0.0174, 0.8265, 0.8547], ["O", 0.9846, 0.9909, 0.9653], ["O", 0.9789, 0.6359, 0.7405], ["Ga", 0.2678, 0.4034, 0.7247], ["Ga", 0.8546, 0.5129, 0.7721], ["Ga", 0.5829, 0.6645, 0.8379], ["O", 0.1886, 0.5171, 0.7426], ["O", 0.0891, 0.4926, 0.9099], ["O", 0.9959, 0.3595, 0.6827], ["O", 0.6363, 0.5033, 0.9127], ["Ga", 0.4983, 0.6629, 0.6659], ["O", 0.652, 0.8332, 0.964], ["Ga", 0.4123, 0.0056, 0.7276], ["O", 0.5702, 0.3092, 0.8634], ["Ga", 0.2719, 0.9935, 0.9379], ["O", 0.6589, 0.71, 0.6896], ["O", 0.7175, 0.594, 0.8486], ["Ga", 0.1644, 0.5142, 0.6658], ["Ga", 0.2114, 0.6885, 0.8108], ["O", 0.5086, 0.4946, 0.9627], ["O", 0.0745, 0.9669, 0.7513], ["O", 0.2282, 0.6883, 0.8535], ["Ga", 0.6318, 0.3886, 0.7009], ["O", 0.6925, 0.342, 0.6395], ["O", 0.874, 0.3427, 0.7597], ["Ga", 0.0993, 0.6547, 0.9341], ["O", 0.5922, 0.9609, 0.9133], ["O", 0.5033, 0.9894, 0.64], ["Ga", 0.5717, 0.404, 0.8288], ["O", 0.131, 0.3692, 0.8545], ["Zr", 0.2425, 0.296, 0.8193], ["Ga", 0.3197, 0.8489, 0.8778], ["O", 0.334, 0.1732, 0.6397], ["O", 0.0909, 0.2663, 0.7865], ["O", 0.6109, 0.6969, 0.7972], ["O", 0.263, 0.8152, 0.9154], ["O", 0.6793, 0.4289, 0.7944], ["O", 0.3154, 0.4906, 0.6864], ["O", 0.0089, 0.5092, 0.6395], ["Ga", 0.1703, 0.9943, 0.6679], ["O", 0.8222, 0.9782, 0.7636], ["O", 0.9207, 0.5118, 0.8543], ["O", 0.1577, 0.8234, 0.9629]]}, "structure_after_r2scan": {"lattice_angstrom": [[9.228, 5.328, 0.0], [-9.228, 5.328, 0.0], [0.0, 0.0, 45.414]], "sites_fractional": [["Si", 0.001, 0.5018, 0.6037], ["Si", 0.1705, 0.8382, 0.6052], ["Si", 0.0011, 0.0014, 0.604], ["Si", 0.1667, 0.3329, 0.6031], ["Si", 0.3342, 0.6665, 0.6032], ["Si", 0.3352, 0.1683, 0.6042], ["Si", 0.5007, 0.5001, 0.6037], ["Si", 0.6656, 0.8306, 0.6022], ["Si", 0.5013, 0.9993, 0.6037], ["Si", 0.6728, 0.3356, 0.6045], ["Si", 0.8351, 0.6689, 0.6028], ["Si", 0.8315, 0.1633, 0.6028], ["C", 0.1685, 0.6695, 0.5909], ["C", 0.3359, 0.0021, 0.5905], ["C", 0.1683, 0.1677, 0.5897], ["C", 0.3335, 0.5, 0.5898], ["C", 0.4992, 0.8325, 0.5893], ["C", 0.5029, 0.3343, 0.5909], ["C", 0.6659, 0.6652, 0.5893], ["C", 0.8334, 0.9982, 0.5895], ["C", 0.6667, 0.1658, 0.5899], ["C", 0.8363, 0.5021, 0.5895], ["C", 0.0041, 0.8363, 0.5903], ["C", 0.9994, 0.3328, 0.5902], ["Si", 0.1668, 0.6675, 0.5485], ["Si", 0.3337, 0.0004, 0.5484], ["Si", 0.1669, 0.1667, 0.5482], ["Si", 0.3334, 0.5, 0.548], ["Si", 0.4995, 0.833, 0.5478], ["Si", 0.5006, 0.3335, 0.5486], ["Si", 0.6661, 0.666, 0.5479], ["Si", 0.8334, 0.9995, 0.5479], ["Si", 0.6663, 0.1663, 0.5482], ["Si", 0.8339, 0.5002, 0.5481], ["Si", 0.0014, 0.8342, 0.5484], ["Si", 0.9995, 0.3329, 0.5482], ["C", 0.1667, 0.5, 0.5343], ["C", 0.3333, 0.8333, 0.5343], ["C", 0.1667, 1.0, 0.5343], ["C", 0.3333, 0.3333, 0.5343], ["C", 0.5, 0.6667, 0.5343], ["C", 0.5, 0.1667, 0.5343], ["C", 0.6667, 0.5, 0.5343], ["C", 0.8333, 0.8333, 0.5343], ["C", 0.6667, 1.0, 0.5343], ["C", 0.8333, 0.3333, 0.5343], ["C", 0.0, 0.6667, 0.5343], ["C", 0.0, 0.1667, 0.5343], ["Si", 0.1667, 0.5, 0.4925], ["Si", 0.3333, 0.8333, 0.4925], ["Si", 0.1667, 1.0, 0.4925], ["Si", 0.3333, 0.3333, 0.4925], ["Si", 0.5, 0.6667, 0.4925], ["Si", 0.5, 0.1667, 0.4925], ["Si", 0.6667, 0.5, 0.4925], ["Si", 0.8333, 0.8333, 0.4925], ["Si", 0.6667, 1.0, 0.4925], ["Si", 0.8333, 0.3333, 0.4925], ["Si", 0.0, 0.6667, 0.4925], ["Si", 0.0, 0.1667, 0.4925], ["C", 0.1667, 0.6667, 0.4787], ["C", 0.3333, 0.0, 0.4787], ["C", 0.1667, 0.1667, 0.4787], ["C", 0.3333, 0.5, 0.4787], ["C", 0.5, 0.8333, 0.4787], ["C", 0.5, 0.3333, 0.4787], ["C", 0.6667, 0.6667, 0.4787], ["C", 0.8333, 0.0, 0.4787], ["C", 0.6667, 0.1667, 0.4787], ["C", 0.8333, 0.5, 0.4787], ["C", 0.0, 0.8333, 0.4787], ["C", 0.0, 0.3333, 0.4787], ["Si", 0.1667, 0.6667, 0.4371], ["Si", 0.3333, 0.0, 0.4371], ["Si", 0.1667, 0.1667, 0.4371], ["Si", 0.3333, 0.5, 0.4371], ["Si", 0.5, 0.8333, 0.4371], ["Si", 0.5, 0.3333, 0.4371], ["Si", 0.6667, 0.6667, 0.4371], ["Si", 0.8333, 0.0, 0.4371], ["Si", 0.6667, 0.1667, 0.4371], ["Si", 0.8333, 0.5, 0.4371], ["Si", 0.0, 0.8333, 0.4371], ["Si", 0.0, 0.3333, 0.4371], ["C", 1.0, 0.5, 0.4234], ["C", 0.1667, 0.8333, 0.4234], ["C", 0.0, 0.0, 0.4234], ["C", 0.1667, 0.3333, 0.4234], ["C", 0.3333, 0.6667, 0.4234], ["C", 0.3333, 0.1667, 0.4234], ["C", 0.5, 0.5, 0.4234], ["C", 0.6667, 0.8333, 0.4234], ["C", 0.5, 1.0, 0.4234], ["C", 0.6667, 0.3333, 0.4234], ["C", 0.8333, 0.6667, 0.4234], ["C", 0.8333, 0.1667, 0.4234], ["Si", 1.0, 0.5, 0.3817], ["Si", 0.1667, 0.8333, 0.3817], ["Si", 0.0, 0.0, 0.3817], ["Si", 0.1667, 0.3333, 0.3817], ["Si", 0.3333, 0.6667, 0.3817], ["Si", 0.3333, 0.1667, 0.3817], ["Si", 0.5, 0.5, 0.3817], ["Si", 0.6667, 0.8333, 0.3817], ["Si", 0.5, 1.0, 0.3817], ["Si", 0.6667, 0.3333, 0.3817], ["Si", 0.8333, 0.6667, 0.3817], ["Si", 0.8333, 0.1667, 0.3817], ["C", 0.1667, 0.6667, 0.3678], ["C", 0.3333, 0.0, 0.3678], ["C", 0.1667, 0.1667, 0.3678], ["C", 0.3333, 0.5, 0.3678], ["C", 0.5, 0.8333, 0.3678], ["C", 0.5, 0.3333, 0.3678], ["C", 0.6667, 0.6667, 0.3678], ["C", 0.8333, 0.0, 0.3678], ["C", 0.6667, 0.1667, 0.3678], ["C", 0.8333, 0.5, 0.3678], ["C", 0.0, 0.8333, 0.3678], ["C", 0.0, 0.3333, 0.3678], ["H", 0.1667, 0.6667, 0.3442], ["H", 0.3333, 0.0, 0.3442], ["H", 0.1667, 0.1667, 0.3442], ["H", 0.3333, 0.5, 0.3442], ["H", 0.5, 0.8333, 0.3442], ["H", 0.5, 0.3333, 0.3442], ["H", 0.6667, 0.6667, 0.3442], ["H", 0.8333, 0.0, 0.3442], ["H", 0.6667, 0.1667, 0.3442], ["H", 0.8333, 0.5, 0.3442], ["H", 0.0, 0.8333, 0.3442], ["H", 0.0, 0.3333, 0.3442], ["Si", 0.9992, 0.4993, 0.9999], ["Si", 0.1662, 0.8328, 0.9997], ["Si", 0.9979, 0.0003, 0.0007], ["Si", 0.1619, 0.3315, 0.9982], ["Si", 0.3309, 0.6675, 0.9991], ["Si", 0.329, 0.1628, 0.9994], ["Si", 0.5008, 0.4995, 0.9992], ["Si", 0.6639, 0.8326, 0.9995], ["Si", 0.4982, 0.9983, 0.0004], ["Si", 0.6645, 0.3279, 0.0013], ["Si", 0.8365, 0.6699, 0.0013], ["Si", 0.8321, 0.1671, 0.9986], ["C", 0.1647, 0.6656, 0.0135], ["C", 0.3323, 0.9983, 0.0138], ["C", 0.1656, 0.168, 0.0135], ["C", 0.3327, 0.4997, 0.0116], ["C", 0.4969, 0.8318, 0.0139], ["C", 0.498, 0.3317, 0.0132], ["C", 0.6662, 0.6665, 0.0136], ["C", 0.8306, 0.0005, 0.0134], ["C", 0.6653, 0.1633, 0.0137], ["C", 0.8321, 0.4981, 0.0139], ["C", 0.002, 0.835, 0.0142], ["C", 0.9974, 0.3325, 0.0134], ["Si", 0.1664, 0.6665, 0.0552], ["Si", 0.3329, 0.9994, 0.0553], ["Si", 0.1665, 0.1673, 0.055], ["Si", 0.3334, 0.4999, 0.0545], ["Si", 0.4991, 0.8329, 0.0553], ["Si", 0.4993, 0.3331, 0.0551], ["Si", 0.6663, 0.6666, 0.0552], ["Si", 0.8326, 0.0005, 0.055], ["Si", 0.6666, 0.1658, 0.0555], ["Si", 0.8332, 0.4994, 0.0555], ["Si", 0.0007, 0.8337, 0.0555], ["Si", 0.9992, 0.3327, 0.055], ["C", 0.1667, 0.5, 0.0692], ["C", 0.3333, 0.8333, 0.0692], ["C", 0.1667, 1.0, 0.0692], ["C", 0.3333, 0.3333, 0.0692], ["C", 0.5, 0.6667, 0.0692], ["C", 0.5, 0.1667, 0.0692], ["C", 0.6667, 0.5, 0.0692], ["C", 0.8333, 0.8333, 0.0692], ["C", 0.6667, 1.0, 0.0692], ["C", 0.8333, 0.3333, 0.0692], ["C", 0.0, 0.6667, 0.0692], ["C", 0.0, 0.1667, 0.0692], ["Si", 0.1667, 0.5, 0.1109], ["Si", 0.3333, 0.8333, 0.1109], ["Si", 0.1667, 1.0, 0.1109], ["Si", 0.3333, 0.3333, 0.1109], ["Si", 0.5, 0.6667, 0.1109], ["Si", 0.5, 0.1667, 0.1109], ["Si", 0.6667, 0.5, 0.1109], ["Si", 0.8333, 0.8333, 0.1109], ["Si", 0.6667, 1.0, 0.1109], ["Si", 0.8333, 0.3333, 0.1109], ["Si", 0.0, 0.6667, 0.1109], ["Si", 0.0, 0.1667, 0.1109], ["C", 0.1667, 0.6667, 0.1248], ["C", 0.3333, 0.0, 0.1248], ["C", 0.1667, 0.1667, 0.1248], ["C", 0.3333, 0.5, 0.1248], ["C", 0.5, 0.8333, 0.1248], ["C", 0.5, 0.3333, 0.1248], ["C", 0.6667, 0.6667, 0.1248], ["C", 0.8333, 0.0, 0.1248], ["C", 0.6667, 0.1667, 0.1248], ["C", 0.8333, 0.5, 0.1248], ["C", 0.0, 0.8333, 0.1248], ["C", 0.0, 0.3333, 0.1248], ["Si", 0.1667, 0.6667, 0.1663], ["Si", 0.3333, 0.0, 0.1663], ["Si", 0.1667, 0.1667, 0.1663], ["Si", 0.3333, 0.5, 0.1663], ["Si", 0.5, 0.8333, 0.1663], ["Si", 0.5, 0.3333, 0.1663], ["Si", 0.6667, 0.6667, 0.1663], ["Si", 0.8333, 0.0, 0.1663], ["Si", 0.6667, 0.1667, 0.1663], ["Si", 0.8333, 0.5, 0.1663], ["Si", 0.0, 0.8333, 0.1663], ["Si", 0.0, 0.3333, 0.1663], ["C", 1.0, 0.5, 0.1801], ["C", 0.1667, 0.8333, 0.1801], ["C", 0.0, 0.0, 0.1801], ["C", 0.1667, 0.3333, 0.1801], ["C", 0.3333, 0.6667, 0.1801], ["C", 0.3333, 0.1667, 0.1801], ["C", 0.5, 0.5, 0.1801], ["C", 0.6667, 0.8333, 0.1801], ["C", 0.5, 1.0, 0.1801], ["C", 0.6667, 0.3333, 0.1801], ["C", 0.8333, 0.6667, 0.1801], ["C", 0.8333, 0.1667, 0.1801], ["Si", 1.0, 0.5, 0.2218], ["Si", 0.1667, 0.8333, 0.2218], ["Si", 0.0, 0.0, 0.2218], ["Si", 0.1667, 0.3333, 0.2218], ["Si", 0.3333, 0.6667, 0.2218], ["Si", 0.3333, 0.1667, 0.2218], ["Si", 0.5, 0.5, 0.2218], ["Si", 0.6667, 0.8333, 0.2218], ["Si", 0.5, 1.0, 0.2218], ["Si", 0.6667, 0.3333, 0.2218], ["Si", 0.8333, 0.6667, 0.2218], ["Si", 0.8333, 0.1667, 0.2218], ["C", 0.1667, 0.6667, 0.2357], ["C", 0.3333, 0.0, 0.2357], ["C", 0.1667, 0.1667, 0.2357], ["C", 0.3333, 0.5, 0.2357], ["C", 0.5, 0.8333, 0.2357], ["C", 0.5, 0.3333, 0.2357], ["C", 0.6667, 0.6667, 0.2357], ["C", 0.8333, 0.0, 0.2357], ["C", 0.6667, 0.1667, 0.2357], ["C", 0.8333, 0.5, 0.2357], ["C", 0.0, 0.8333, 0.2357], ["C", 0.0, 0.3333, 0.2357], ["H", 0.1667, 0.6667, 0.2592], ["H", 0.3333, 0.0, 0.2592], ["H", 0.1667, 0.1667, 0.2592], ["H", 0.3333, 0.5, 0.2592], ["H", 0.5, 0.8333, 0.2592], ["H", 0.5, 0.3333, 0.2592], ["H", 0.6667, 0.6667, 0.2592], ["H", 0.8333, 0.0, 0.2592], ["H", 0.6667, 0.1667, 0.2592], ["H", 0.8333, 0.5, 0.2592], ["H", 0.0, 0.8333, 0.2592], ["H", 0.0, 0.3333, 0.2592], ["Ga", 0.1869, 0.6583, 0.7301], ["O", 0.8058, 0.5212, 0.6881], ["O", 0.9378, 0.7082, 0.7952], ["O", 0.3741, 0.3385, 0.9042], ["O", 0.076, 0.5327, 0.7935], ["Ga", 0.1948, 0.2748, 0.8876], ["O", 0.813, 0.3151, 0.9139], ["Ga", 0.8354, 0.8021, 0.7817], ["O", 0.625, 0.0318, 0.7334], ["O", 0.8075, 0.0191, 0.6899], ["Ga", 0.6634, 0.985, 0.6603], ["Ga", 0.0866, 0.1036, 0.7715], ["O", 0.4209, 0.1141, 0.7589], ["O", 0.9817, 0.6553, 0.9097], ["Zr", 0.8068, 0.4636, 0.8891], ["O", 0.1594, 0.9984, 0.9138], ["Ga", 0.845, 0.386, 0.6659], ["O", 0.334, 0.6634, 0.6407], ["O", 0.8083, 0.7677, 0.7404], ["O", 0.1674, 0.3352, 0.6399], ["O", 0.1747, 0.1587, 0.6843], ["O", 0.1456, 0.3304, 0.9627], ["O", 0.0052, 0.8433, 0.6902], ["O", 0.5178, 0.6915, 0.9127], ["O", 0.4946, 0.4968, 0.8446], ["O", 0.4488, 0.3444, 0.6987], ["O", 0.3383, 0.9815, 0.6919], ["Ga", 0.9917, 0.7968, 0.7299], ["Ga", 0.6582, 0.1517, 0.9354], ["Ga", 0.1311, 0.5245, 0.8725], ["Zr", 0.6784, 0.8529, 0.7221], ["O", 0.0104, 0.5031, 0.963], ["O", 0.4882, 0.4993, 0.6406], ["Ga", 0.692, 0.8587, 0.8977], ["O", 0.1921, 0.8564, 0.6421], ["O", 0.5132, 0.832, 0.6853], ["Ga", 0.2527, 0.9511, 0.7756], ["O", 0.8437, 0.6656, 0.9655], ["O", 0.7068, 0.2455, 0.6926], ["Ga", 0.4855, 0.611, 0.7765], ["O", 0.8299, 0.1833, 0.9615], ["Ga", 0.7487, 0.2312, 0.7325], ["O", 0.6617, 0.3481, 0.7404], ["Ga", 0.3411, 0.8376, 0.6675], ["O", 0.0348, 0.2036, 0.9111], ["Ga", 0.4927, 0.5145, 0.9211], ["O", 0.4489, 0.3016, 0.808], ["O", 0.4831, 0.1364, 0.917], ["Ga", 0.3444, 0.3265, 0.6642], ["Ga", 0.2209, 0.0031, 0.8378], ["O", 0.3498, 0.5768, 0.8055], ["Ga", 0.0875, 0.3777, 0.7669], ["O", 0.3269, 0.6812, 0.9623], ["Ga", 0.5298, 0.3144, 0.7705], ["Zr", 0.9961, 0.1597, 0.6707], ["O", 0.1348, 0.246, 0.7409], ["Ga", 0.955, 0.6767, 0.8345], ["O", 0.2022, 0.6704, 0.6892], ["O", 0.4479, 0.4393, 0.7572], ["O", 0.5008, 0.9993, 0.9632], ["O", 0.2552, 0.8514, 0.8094], ["Ga", 0.4394, 0.2099, 0.8842], ["O", 0.6664, 0.8422, 0.8584], ["O", 0.8248, 0.1483, 0.6395], ["O", 0.6686, 0.3234, 0.9645], ["Ga", 0.8267, 0.6955, 0.6757], ["Ga", 0.01, 0.829, 0.8968], ["O", 0.3, 0.8356, 0.7477], ["Ga", 0.4972, 0.8216, 0.9423], ["O", 0.3206, 0.1473, 0.9641], ["O", 0.0059, 0.0141, 0.6399], ["O", 0.1909, 0.0577, 0.8018], ["O", 0.6524, 0.8245, 0.6385], ["O", 0.8761, 0.8884, 0.906], ["Ga", 0.0192, 0.0436, 0.9297], ["O", 0.5239, 0.7414, 0.7481], ["O", 0.835, 0.6771, 0.6375], ["Ga", 0.7021, 0.4998, 0.9517], ["O", 0.3755, 0.0268, 0.8617], ["Ga", 0.0035, 0.3379, 0.9392], ["O", 0.2575, 0.1872, 0.8579], ["O", 0.0619, 0.8455, 0.8564], ["O", 0.9842, 0.9882, 0.9659], ["O", 0.0025, 0.6333, 0.7408], ["Ga", 0.3131, 0.3983, 0.7257], ["Ga", 0.9046, 0.5156, 0.7757], ["Ga", 0.6398, 0.684, 0.8409], ["O", 0.2301, 0.5196, 0.7426], ["O", 0.1255, 0.5054, 0.9127], ["O", 0.9991, 0.3477, 0.6832], ["O", 0.6685, 0.5104, 0.9126], ["Ga", 0.5047, 0.6594, 0.6651], ["O", 0.6472, 0.829, 0.9642], ["Ga", 0.4362, 0.0018, 0.7284], ["O", 0.6178, 0.3218, 0.8649], ["Ga", 0.3142, 0.0069, 0.9398], ["O", 0.6634, 0.6992, 0.69], ["O", 0.7706, 0.6067, 0.85], ["Ga", 0.1674, 0.5065, 0.6667], ["Ga", 0.2465, 0.6747, 0.8112], ["O", 0.5223, 0.4967, 0.9622], ["O", 0.1162, 0.9575, 0.7504], ["O", 0.272, 0.6975, 0.8551], ["Ga", 0.6294, 0.3734, 0.7015], ["O", 0.6914, 0.3385, 0.6396], ["O", 0.9014, 0.3393, 0.7568], ["Ga", 0.1444, 0.6635, 0.9382], ["O", 0.6242, 0.9731, 0.9147], ["O", 0.5034, 0.9847, 0.6404], ["Ga", 0.6203, 0.4183, 0.8302], ["O", 0.1822, 0.3923, 0.8591], ["Zr", 0.2975, 0.355, 0.8244], ["Ga", 0.3513, 0.8619, 0.8778], ["O", 0.3309, 0.1705, 0.6407], ["O", 0.1328, 0.2827, 0.7959], ["O", 0.6558, 0.6923, 0.7995], ["O", 0.3092, 0.8271, 0.9164], ["O", 0.7193, 0.4209, 0.7951], ["O", 0.325, 0.4858, 0.6858], ["O", 0.0095, 0.5025, 0.6402], ["Ga", 0.1831, 0.9942, 0.6703], ["O", 0.8925, 0.9916, 0.7783], ["O", 0.9677, 0.5248, 0.8556], ["O", 0.1761, 0.8307, 0.9628]]}, "definitions": "The barrier for holes is the channel's valence edge less the insulator's, and that for electrons is the insulator's conduction edge less the channel's. By our own rule, the glass's valence edge passes over one filled level for every 20 anions, which in oxides usually puts it 0.2 to 0.7 eV under the highest, and with nitrogen can put it further. Its conduction edge passes over up to as many empty levels that are spread over fewer than ten atoms.", "run_times": ["r²SCAN and HSE06 on the channel's crystal (8 atoms): 8 s on 16 vCPUs (Intel Xeon).", "melt, quench and vibrations of the glass with PET-MAD, 6 runs (120 atoms): 2,066 to 2,532 s each on 4 vCPUs (AMD EPYC).", "r²SCAN relaxation of the glass in the DFT code, 6 runs (120 atoms): 149 to 357 s each on 16 vCPUs (AMD EPYC, Intel Xeon).", "levels of the glass in the DFT code, once with HSE06 and twice with dielectric-dependent PBE0, 6 runs (120 atoms): 392 to 522 s each on 16 vCPUs (AMD EPYC).", "melt and quench of the insulator on the channel with PET-MAD, 10 runs (292 atoms): 1,098 to 2,072 s each on 16 vCPUs (AMD EPYC).", "r²SCAN relaxation of the stack in the DFT code, 10 runs (388 atoms): 188 to 617 s each on 16 vCPUs (AMD EPYC, Intel Xeon)."]}